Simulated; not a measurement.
{"formula": "Mg4RhPd3", "space_group": "R-3m", "property": "relaxed structure and formation energy", "method": {"name": "r²SCAN", "program": "dft", "known_error": "On alloys and other crystals with few anions or none in our tests, it missed measured formation enthalpies by 0.05 eV per atom and volumes by 1.5% on average. Its competing phases and elements may have used one too. Put on one zero, their energies agreed within 0.13 meV per atom in nine of ten, but about one magnetic run in fifty ended in another state."}, "notes": ["A learned potential took the relaxation's first steps, and DFT finished it. No distortion of lower symmetry was looked for, except any that an order of spins or orbitals brings, so the crystal may be unstable against one.", "The hull is built from a list of measured and predicted phases of these elements, in the same method. Most of those were relaxed by a learned potential and then loosely by DFT, which in a few left the potential's cell as it was.", "In our tests the cohesive energies of 22 transition metals missed by 0.4 eV per atom on average, and a compound carries its elements' errors in proportion.", "The states at the Fermi level are averaged over about 0.1 eV.", "A label such as Mg1 counts that element's sites, in the structure's order.", "The formation energy is relative to hcp Mg, fcc Rh and fcc Pd (ferromagnetic in r²SCAN, unlike the real metal; the moments lower that metal by about 10 meV per Pd atom).", "Our list of phases has no other structure of this formula, so none was compared."], "structure": {"cell": {"a": 4.429, "c": 21.656}, "sites": [["Mg", "6c", 0, 0, 0.1235], ["Mg", "6c", 0, 0, 0.3736], ["Rh", "3a", 0, 0, 0], ["Pd", "3b", 0, 0, 0.5], ["Pd", "6c", 0, 0, 0.2493]], "relaxed_in": "r²SCAN", "before_relaxation": {"source": "a calculated one from the Alexandria database", "space_group": "R-3m", "cell": {"a": 4.466, "c": 21.893}, "sites": [["Mg", "6c", 0, 0, 0.1236], ["Mg", "6c", 0, 0, 0.3737], ["Rh", "3a", 0, 0, 0], ["Pd", "3b", 0, 0, 0.5], ["Pd", "6c", 0, 0, 0.2495]]}}, "values": {"formation_energy_eV_per_atom": -0.685, "energy_above_hull_meV_per_atom": 2, "cohesive_energy_eV_per_atom": 3.76, "band_gap_eV": 0.0, "states_at_fermi_level_per_eV_per_atom": 0.23, "unenhanced_sommerfeld_coefficient_mJ_per_K2_per_mol_of_atoms": 0.55, "density_g_per_cm3": 7.03, "volume_Å3_per_atom": 15.33, "magnetic_order": "none", "dimensions_of_bonding": 3, "is_polar": false, "nearest_neighbours_Å": {"Mg–Rh": 2.67, "Mg–Pd": 2.69}, "neighbours": {"Mg1": "1 Rh at 2.67 Å, 7 Pd (3 at 2.70 and 4 at 2.72 Å) and 6 Mg (3 at 3.13 and 3 at 3.17 Å)", "Mg2": "5 Pd (1 at 2.69, 3 at 2.73 and 1 at 2.74 Å), 3 Rh at 2.70 Å and 6 Mg (3 at 3.09 and 3 at 3.13 Å)", "Rh": "8 Mg (2 at 2.67 and 6 at 2.70 Å) and 6 Pd at 3.14 Å", "Pd1": "8 Mg (6 at 2.72 and 2 at 2.74 Å) and 6 Pd at 3.12 Å", "Pd2": "8 Mg at 2.69 to 2.73 Å, 3 Pd at 3.12 Å and 3 Rh at 3.14 Å"}, "lowest_mixture_of_other_formulas": [{"formula": "Mg6RhPd5", "space_group": "Cmmm", "share_of_atoms": 0.5, "formation_energy_eV_per_atom": -0.698, "structure_is_from": "Alexandria"}, {"formula": "Mg3RhPd2", "space_group": "Cmmm", "share_of_atoms": 0.5, "formation_energy_eV_per_atom": -0.676, "structure_is_by_analogy": true}], "energy_above_that_mixture_meV_per_atom": 2}, "notes_on_the_results": {"notes": ["The relaxed crystal is itself among the listed phases, one from Alexandria.", "No lower state came from starting with parallel or opposed spins."]}, "run_times": {"relaxation_and_ground_state": ["The learned potential PET-MAD, first guess at the structure, which DFT may not use (8 atoms): 9 s on 4 vCPUs (Intel Xeon).", "r²SCAN single point, 7 runs: from 8 s (8 atoms, 108 k-points, spin-polarised) to 20 s (16 atoms, 128 k-points, spin-polarised, light settings) on 4 vCPUs (AMD EPYC), summing to 87 s.", "r²SCAN single point, 2 runs (16 atoms, 128 k-points, spin-polarised, light settings): 14 to 15 s each on 16 vCPUs (AMD EPYC).", "r²SCAN relaxation (8 atoms, 338 k-points, 4 steps): 15 s on 4 vCPUs (AMD EPYC).", "r²SCAN relaxation (8 atoms, 864 k-points, 4 steps): 11 s on 16 vCPUs (AMD EPYC).", "r²SCAN single point with band energies (8 atoms, 392 k-points, bands at 180 k-points): 26 s on 4 vCPUs (AMD EPYC).", "Together these used 20 vCPU-minutes."]}}